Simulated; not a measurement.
{"formula": "NbCr2", "space_group": "Fd-3m", "property": "the elastic constants, and the bulk, shear and Young's moduli", "method": {"name": "small strains, starting from the crystal as relaxed in PBEsol", "program": "our DFT code", "run_in": "PBEsol", "as_run": ["Our DFT code strained the relaxed crystal, in PBEsol."], "in_general": "The cell is strained slightly along each independent direction, its atoms are relaxed, and the elastic constants are read from the stresses, in the ground state's own method and magnetic order. The moduli are Hill's means for a dense polycrystal at 0 K. They say how a perfect crystal gives at first, and nothing of when it yields or breaks. Our DFT code, VASP or ABINIT gives the forces and stresses, and our own scripts fit the constants to them. Outside our DFT code they also relax the atoms, and they correct VASP's stress for its cutoff."}, "notes": ["Our DFT code strained the relaxed crystal, in PBEsol."], "values": {"bulk_modulus_in_GPa": 247, "shear_modulus_in_GPa": 65, "Young's_modulus_in_GPa": 180}, "structure": {"origin_choice": 2, "cell": {"a": 6.87}, "sites": [["Nb", "8a", 0.125, 0.125, 0.125], ["Cr", "16d", 0.5, 0.5, 0.5]], "relaxed_in": "PBEsol", "starting_structure": "a measured one from the Crystallography Open Database"}, "notes_on_the_results": {"notes": ["Elastic constants in GPa (atoms relaxed under strains of about 2%): C₁₁ = 325, C₁₂ = 208, C₄₄ = 70.6.", "A polycrystal, by Hill's mean: bulk modulus 247 GPa, shear modulus 65.4 GPa, Young's modulus 180 GPa, Poisson's ratio 0.38."]}, "run_times": {"this_calculation": ["Our DFT code, PBEsol relaxation in a fixed cell for the elastic constants, 2 runs (6 atoms, 14×14×14 k-mesh, 3 steps): 11 to 12 s each on 16 vCPUs (AMD EPYC)."]}}